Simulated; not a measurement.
{"formula": "K3MnH5", "space_group": "I4/mcm", "property": "lattice thermal conductivity", "of": {"temperature_K": 600}, "method": {"name": "the phonons' Boltzmann equation with three-phonon, four-phonon and isotope scattering but none by spins, and wave-like tunnelling between branches, on forces from r²SCAN", "program": "The DFT code, phono3py 4.13 and FourPhonon 1.3, with our own scripts for the force constants", "known_error": "In our tests near 300 K, some in PBEsol, crystals that were too anharmonic for this method or had imaginary modes came out at 0.3 to 4 times the measured value."}, "notes": ["The crystal is taken as perfectly ordered, and any mixing of its elements on one kind of site, as in a solid solution, would usually lower the conductivity, and greatly if their masses differ widely.", "The forces are those of the antiferromagnetic state that was calculated, at 0 K. Heat that the spins carry is left out, and so is their scattering of phonons. That scattering would lower the lattice's part, above all where the spins are disordered. In our test at 300 K, MnF₂, MnO and MnTe, and NiO and Fe₂O₃ with a U, came out at 0.7 to 1.4 times their measured conductivities, but Cr₂O₃ at 3.4 times.", "An element's sites are numbered in the order in which the structure lists them.", "Wavevectors q are in the reciprocal axes of the conventional cell.", "The remaining notes are on the crystal's structure and ground state.", "r²SCAN can choose the wrong magnetic order, or give one to a crystal that really has none."], "caution": "Some of these results are doubtful; see the notes after them.", "structure": {"cell": {"a": 7.532, "c": 11.615}, "sites": [["K", "4a", 0, 0, 0.25], ["K", "8h", 0.182, 0.682, 0], ["Mn", "4b", 0, 0.5, 0.25], ["H", "4c", 0, 0, 0], ["H", "16l", 0.1297, 0.6297, 0.3434]], "relaxed_in": "r²SCAN", "starting_structure": "a calculated one from the Materials Project"}, "values": {"conductivity_W_per_m_K": null}, "ground_state": {"method": "r²SCAN", "program": "dft", "energy_above_hull_meV_per_atom": 0, "magnetic_order": "antiferromagnetic"}, "notes_on_the_results": {"notes": ["The conductivity isn't settled, since in displacements as large as thermal motion's at 600 K the cubic forces are 42.8% of the harmonic ones, and we trust force constants of the lattice at rest only up to 30%. The fitted force constants give no imaginary phonon.", "Its phonons' widths are on average 56.2% of their frequencies, counting none as over 100%, where we trust this perturbation theory only up to 8%. Without four-phonon scattering, whose calculated rates are unsure once they are so high, the mean width would be 18.1%. The solution itself came to 0.61 W/(m K), as a mean over directions. That and the figures below may be far off, and count as no values. In our tests, crystals that were too anharmonic mostly came out at 0.4 to 0.9 times their measured conductivities, but CuI at 4 times. The force constants were fitted to the forces in 66 randomly displaced supercells, with Born charges found by perturbation theory with PBEsol+U, on the crystal as relaxed in that, with a U of 3.9 eV on Mn.", "By direction, the solution came to 0.57 W/(m K) in the plane of a and b, and 0.68 along c.", "The heat capacity is 1.96 MJ/(m³ K). In displacements as large as classical thermal motion's, the cubic forces are 43% of the harmonic ones. The strongest bonds set that figure, which says little of a loosely held atom. Over all the modes, most of which carry little heat, the phonons' widths are on average 56.2% of their frequencies, and would be 18.1% without four-phonon scattering. Four-phonon collisions make 42% of the scattering of those that carry the heat.", "Half of the heat is carried by phonons below 37 cm⁻¹, and nine tenths below 130, in a spectrum that reaches 1456 and whose widest gap runs from 742 to 1385. Half is carried by free paths of over 3.0 nm, in modes that hold 0.49% of the heat capacity. Half is carried by phonons that are faster than 2.5 km/s, and half by those that live longer than 1.2 ps. These medians follow whichever modes still carry the heat, so more scattering can raise them.", "By frequency, in steps of 100 cm⁻¹ from zero, the shares of the heat are 86, 6, 2, 0, 0 and 1%, with 4% above 600. By branch, counted from the lowest at each wavevector, the first 6 carry 25, 25, 29, 1, 1 and 1%, and the other 48 together 19%.", "These are the 8 modes with the largest shares of the heat on this mesh of 490 wavevectors, each with its number of equivalent wavevectors, its frequency, speed and lifetime, and their joint share: branch 3 at q = (0, 0, 1/5), ×2, 25 cm⁻¹, 4.2 km/s, 6.4 ps, 5.8%; branch 3 at q = (1/7, 0, 1/5), ×8, 37 cm⁻¹, 4.2 km/s, 1.6 ps, 5.3%; branch 3 at q = (1/7, 0, 0), ×4, 25 cm⁻¹, 3.8 km/s, 2.3 ps, 3.9%; branch 1 at q = (1/7, 0, 0), ×4, 15 cm⁻¹, 2.4 km/s, 5.8 ps, 3.9%; branch 2 at q = (1/7, 0, 1/5), ×8, 22 cm⁻¹, 2.6 km/s, 2.9 ps, 3.6%; branch 2 at q = (1/7, 0, 0), ×4, 18 cm⁻¹, 2.8 km/s, 4.1 ps, 3.6%; branch 3 at q = (1/7, 1/7, 1/5), ×8, 45 cm⁻¹, 4.0 km/s, 1.2 ps, 3.4%; branch 3 at q = (1/7, 1/7, 0), ×4, 35 cm⁻¹, 3.8 km/s, 2.0 ps, 2.8%. The modes nearest Γ also stand for the longer waves that the mesh misses, so their shares, and those of the lowest frequencies, depend on the mesh. The four-phonon rates are sampled at random, so the lifetime and share of a mode that is scattered mostly that way can be far off.", "It would be 37% higher without four-phonon scattering, the same with one isotope of each element, and the same by relaxation times. Tunnelling between modes gives 72% of it, or 0.44 W/(m K), which is left out of the shares of the heat above. Our own correction for the longest sound waves, which phono3py's mesh samples poorly, gives 5% of the conductivity. In grains of 100 nm, whose walls scatter every phonon, it is 0.60 W/(m K), or 98% as much. That includes 0.44 W/(m K) of tunnelling, which was calculated again with the walls' scattering added to the modes' widths. Of the heat in those grains, tunnelling aside, half is carried below 38 cm⁻¹ and nine tenths below 141, and the lowest three branches carry 77%. With tunnelling, the conductivity within such a grain is 0.56 W/(m K) along a, 0.56 along b and 0.67 along c. Tunnelling isn't calculated again for the mean values without four-phonon scattering and with one isotope of each element, but is held at 0.44 W/(m K).", "By the fitted force constants, the lowest optical mode at Γ is 63 cm⁻¹, with 80% of its kinetic energy on K (41% on K2 and 39% on K1) and 18% on Mn; and the lowest mode of the waves that double the cell, at q = (1/2, 0, 1/2), is 54 cm⁻¹, with 71% of its kinetic energy on K (38% on K2 and 33% on K1) and 27% on Mn. A mode can be low because its atoms are heavy, so these shares needn't show which atom is held most loosely.", "At 600 K its phonons are strongly damped. Heat then also shifts their frequencies, which is left out, and can change the value by a third or more. The widths and the four-phonon share may be too high, and the conductivity too low, since the crystal has stiff bonds, with phonons up to 1456 cm⁻¹, and where such bonds swing, as in a molecular ion, this method can overstate four-phonon scattering. Hydrogen's zero-point motion is large, and its effect on the force constants is left out. In our test, r²SCAN gave LiH 1.5 times its measured conductivity, and NaH 3 times a pressed pellet's.", "A separate calculation of its harmonic spectrum, by frozen waves, found no imaginary mode at its own wavevectors.", "The remaining notes are on the crystal's structure and ground state.", "Without a U, the gap in r²SCAN of a compound with moments on an open d shell can be several times too narrow."]}, "run_times": {"this_property": ["Drawing of randomly displaced supercells: 2 s on 4 vCPUs (AMD EPYC).", "r²SCAN single point, 70 runs (spin-polarised): from 15 s (54 atoms, 9 k-points) to 57 s (90 atoms, 12 k-points) on 16 vCPUs (AMD EPYC), summing to 32 min.", "PBEsol+U single point, 2 runs (18 atoms, spin-polarised): 14 s (3×3×3 k-mesh) and 20 s (5×5×5 k-mesh) on 4 vCPUs (AMD EPYC).", "PBEsol+U relaxation (18 atoms, 3×3×3 k-mesh, spin-polarised, 6 steps): 18 s on 4 vCPUs (AMD EPYC).", "PBEsol+U single point with band energies (18 atoms, 5×5×5 k-mesh, bands at 42 k-points, spin-polarised): 15 s on 16 vCPUs (AMD EPYC).", "PBEsol+U single point with band energies (18 atoms, 5×5×5 k-mesh, bands at 11 k-points, spin-polarised): 21 s on 4 vCPUs (AMD EPYC).", "PBEsol+U DFPT permittivity and Born charges with their ground state (18 atoms, 3×3×3 k-mesh, further k-points of its own for the field's response, spin-polarised): 18 s on 16 vCPUs (AMD EPYC).", "phono3py and FourPhonon, phonon Boltzmann transport with three-phonon scattering and randomly sampled four-phonon processes, after a fit of force constants to given forces (18 atoms, 490 three-phonon q-points): 4.4 min on 16 vCPUs (AMD EPYC).", "Together these used 10 vCPU-hours."]}}